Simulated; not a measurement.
{"material": "amorphous Hf₅₅Y₃₃Mg₁₂ oxide", "family": "amorphous high-κ oxides", "design": {"base": "Hf", "second": "Y", "second_percent": 33, "third": "Mg", "third_percent": 12, "fourth": null, "fourth_percent": 0, "nitrogen": 0}, "nominal_atomic_percent": {"Hf": 20.26, "Mg": 4.42, "O": 63.17, "Y": 12.15}, "method": "One cell of this glass, which learned potentials quenched from the melt and DFT then relaxed. One cell's values scatter about the glass's. Springs kept the hot anions from pairing. So fast a quench leaves more disorder than a real glass has, and the composition may really crystallise or unmix. VASP then calculated the cells in r²SCAN+rVV10 at one k-point, without spin. A cell counts as relaxed if no force is over 0.15 eV/Å. A learned potential proposes how the ions follow a strain or a field, and directions in which it slides are pinned. That can leave one cell's modulus a fifth too high. The moduli are Voigt's averages, an upper bound. Neighbours are counted within 1.32 times the cation's usual distance to its three nearest anions, and their means are over the cations. The mean bond length averages each kind of bond's median. The formation energy is from the elements' crystals and molecules, whose runs had their own cutoff and k-meshes, with no correction. The electrons' responses are plain r²SCAN's. The spectrum is of independent electrons on a finer mesh, with the empty bands raised by HSE06's shift. Tauc's line is fitted where α is 30,000 to 200,000 per cm, and no gap is given where it ends well below the cells' lowest transitions. The index is at 633 nm, from ε∞ in a finite field, with that spectrum's dispersion.", "check_against_measurements": {"summary": "Against measurements on dense films and bulk glasses of oxides and oxynitrides, this method's mean error, and its root-mean-square error in a change, were: density 1% low and 5% (45 cases); Young's modulus 18% low and 21% (29 cases); index 1% high and 3% (34 cases); dielectric constant κ 3% low and 37% (76 cases); Tauc gap 13% low and 23% (31 cases, and 1 with no value). Over amorphous materials of all sorts, they were 1% high and 2% for 50 bond lengths, and 1% high and 13% for 53 coordination numbers. No formation energy or thermal conductivity was compared.", "properties": {"density": {"bar": "met", "least_change_taken_as_resolved": "12%"}, "Young's modulus": {"bar": "missed, with an error in a change of 21% (23% among films), against a bar of 11% and 64% for predicting no change", "least_change_taken_as_resolved": "26%"}, "refractive index": {"bar": "missed, with an error in a change of 4.1% among films, against a bar of 3.5% and 19% for predicting no change", "least_change_taken_as_resolved": "7%"}, "dielectric constant κ": {"bar": "missed, with an error in a change of 37% (45% among films), against a bar of 15% and 90% for predicting no change", "least_change_taken_as_resolved": "57%"}, "Tauc gap": {"bar": "missed, with an error in a change of 23%, against a bar of 9% and 39% for predicting no change", "least_change_taken_as_resolved": "26%"}, "mean bond length": {"bar": "missed, with an error in a change of 2.7% among films, against a bar of 2% and 22% for predicting no change", "least_change_taken_as_resolved": "4%"}, "mean coordination number": {"bar": "missed, with an error in a change of 13% (15% among films), against a bar of 10% and 69% for predicting no change", "least_change_taken_as_resolved": "17%"}}}, "atoms_in_the_cell": {"Hf": 20, "Mg": 4, "O": 62, "Y": 12}, "density_g_per_cm3": 7.351, "youngs_modulus_gpa": 146.413, "mean_coordination": 6.111, "mean_bond_length_angstrom": 2.16, "formation_energy_ev_per_atom": -3.702, "bulk_modulus_gpa": 125.382, "shear_modulus_gpa": 56.081, "failures": [], "structure_from_the_learned_potential": {"cubic_cell_side_angstrom": 10.938, "positions_angstrom": {"Hf": [[7.151, 1.461, 1.142], [5.525, 3.399, 6.323], [5.122, 8.857, 5.093], [7.216, 6.981, 10.271], [7.609, 6.229, 4.891], [1.883, 8.486, 1.258], [9.866, 2.882, 3.505], [1.807, 5.53, 10.586], [9.807, 8.598, 4.272], [6.594, 3.934, 3.003], [9.168, 0.981, 9.294], [1.574, 4.552, 6.034], [1.037, 10.381, 9.49], [0.885, 5.68, 2.778], [7.901, 0.508, 4.943], [3.401, 3.499, 2.946], [9.339, 3.976, 0.38], [3.036, 2.825, 8.369], [2.985, 10.762, 6.334], [10.149, 7.634, 10.37]], "Mg": [[5.27, 0.958, 3.703], [10.76, 10.19, 6.76], [1.779, 7.719, 4.793], [0.11, 1.97, 6.32]], "O": [[2.615, 9.53, 10.463], [0.793, 6.687, 9.331], [8.162, 7.617, 3.499], [7.04, 4.711, 6.403], [7.214, 3.691, 1.057], [9.034, 5.852, 10.879], [3.561, 3.987, 6.58], [0.235, 9.264, 0.235], [8.342, 4.397, 3.898], [5.981, 5.681, 3.746], [6.355, 7.543, 5.913], [5.063, 10.299, 9.77], [2.142, 9.769, 7.909], [0.515, 6.73, 0.998], [1.884, 6.464, 6.332], [10.415, 4.338, 2.133], [3.121, 9.08, 5.103], [10.502, 9.122, 8.698], [5.834, 0.077, 1.853], [10.536, 4.969, 7.008], [0.286, 4.019, 10.509], [0.334, 1.45, 2.599], [6.544, 1.66, 6.15], [4.796, 4.316, 1.784], [3.022, 1.798, 2.008], [2.144, 4.41, 1.491], [8.926, 9.926, 5.806], [8.955, 7.225, 6.043], [5.204, 8.303, 3.199], [2.941, 9.96, 2.026], [9.406, 1.789, 5.169], [6.208, 7.951, 8.88], [3.248, 4.353, 9.757], [6.041, 7.178, 0.886], [2.359, 7.234, 2.871], [0.31, 8.677, 5.715], [3.11, 7.01, 0.286], [8.468, 8.399, 0.325], [5.707, 1.817, 10.713], [2.426, 4.856, 4.052], [4.879, 9.785, 7.021], [5.31, 3.031, 8.318], [3.781, 1.24, 7.453], [5.038, 3.105, 4.169], [8.633, 10.314, 3.193], [8.253, 0.222, 0.074], [6.839, 5.193, 9.463], [0.421, 3.442, 4.714], [10.675, 0.768, 7.988], [2.495, 1.46, 9.962], [10.848, 0.841, 10.597], [8.779, 2.948, 9.473], [1.35, 3.028, 7.418], [7.85, 10.886, 8.211], [6.223, 10.38, 4.552], [0.311, 9.38, 2.927], [10.854, 6.776, 4.037], [1.129, 0.387, 5.676], [7.151, 1.885, 3.273], [9.153, 2.172, 1.542], [3.592, 0.79, 4.621], [8.863, 7.073, 8.702]], "Y": [[4.095, 8.713, 8.914], [6.99, 8.953, 2.116], [4.447, 6.591, 2.215], [7.752, 8.622, 7.419], [10.932, 7.109, 7.25], [5.793, 0.729, 8.294], [10.016, 10.782, 1.532], [8.592, 4.821, 8.035], [1.259, 2.375, 0.647], [5.442, 3.947, 10.419], [1.847, 0.149, 3.508], [4.017, 0.24, 0.466]]}}, "structure_relaxed_by_dft": {"cubic_cell_side_angstrom": 10.895, "positions_angstrom": {"Hf": [[7.112, 1.381, 1.169], [5.541, 3.437, 6.399], [5.078, 8.793, 5.053], [7.143, 6.882, 10.211], [7.638, 6.174, 4.889], [1.86, 8.372, 1.246], [9.888, 2.93, 3.439], [1.721, 5.464, 10.639], [9.73, 8.596, 4.281], [6.542, 3.902, 3.047], [9.131, 0.925, 9.29], [1.686, 4.668, 6.005], [1.067, 10.359, 9.468], [0.883, 5.543, 2.916], [7.843, 0.592, 4.924], [3.371, 3.235, 3.167], [9.259, 3.922, 0.397], [3.058, 2.819, 8.31], [2.947, 10.815, 6.287], [10.097, 7.587, 10.333]], "Mg": [[5.175, 0.792, 3.553], [10.693, 10.21, 6.735], [1.746, 7.826, 4.715], [0.078, 1.993, 6.372]], "O": [[2.597, 9.37, 10.367], [0.79, 6.637, 9.307], [8.159, 7.558, 3.466], [7.073, 4.736, 6.454], [7.178, 3.623, 1.083], [8.995, 5.761, 10.697], [3.61, 4.172, 6.716], [0.222, 9.216, 0.241], [8.311, 4.322, 3.943], [6.038, 5.709, 3.72], [6.353, 7.525, 5.869], [5.038, 10.199, 9.645], [2.133, 9.848, 7.809], [0.48, 6.667, 1.03], [1.957, 6.591, 6.303], [10.228, 4.443, 2.097], [3.077, 9.333, 4.868], [10.471, 9.109, 8.645], [5.813, 10.832, 1.815], [10.563, 4.979, 6.958], [0.243, 3.951, 10.481], [0.433, 1.532, 2.552], [6.656, 1.719, 6.233], [4.742, 4.124, 1.927], [3.161, 1.775, 1.752], [2.064, 4.324, 1.618], [8.861, 9.963, 5.788], [8.949, 7.283, 5.996], [5.138, 8.225, 3.171], [2.905, 9.89, 1.974], [9.441, 1.833, 5.092], [6.139, 7.853, 8.815], [3.116, 4.13, 9.9], [5.978, 6.957, 0.892], [2.316, 7.177, 2.897], [0.322, 8.73, 5.698], [3.085, 6.88, 0.342], [8.387, 8.281, 0.315], [5.714, 1.729, 10.67], [2.657, 4.886, 4.102], [4.755, 9.721, 6.94], [5.246, 3.017, 8.403], [3.911, 1.401, 7.15], [5.085, 3.254, 4.37], [8.55, 10.284, 3.175], [8.252, 0.161, 0.117], [6.784, 5.087, 9.441], [0.495, 3.823, 4.431], [10.624, 0.813, 7.963], [2.47, 1.287, 9.727], [10.828, 0.837, 10.574], [8.709, 2.865, 9.451], [1.418, 3.033, 7.259], [7.8, 10.791, 8.226], [6.122, 10.377, 4.632], [0.294, 9.345, 2.93], [10.825, 6.8, 4.064], [1.116, 0.481, 5.628], [6.96, 1.808, 3.274], [9.089, 2.12, 1.625], [3.43, 1.305, 4.336], [8.819, 7.058, 8.64]], "Y": [[4.054, 8.616, 8.791], [6.959, 8.786, 2.07], [4.355, 6.407, 2.301], [7.701, 8.6, 7.39], [0.003, 7.137, 7.214], [5.785, 0.75, 8.282], [9.998, 10.758, 1.556], [8.62, 4.793, 8.091], [1.402, 2.361, 0.545], [5.385, 3.885, 10.499], [1.817, 0.109, 3.458], [4.023, 0.138, 0.419]]}}, "run_times": ["melt and quench on the learned potential PET-MAD-S 1.6 (with VASP's single points, to correct its pressure), 6 runs (98 to 100 atoms): 3,654 to 7,067 s each on 4 vCPUs (Intel Xeon).", "r²SCAN+rVV10 relaxation in VASP, 6 runs (98 to 100 atoms): 293 to 1,180 s each on 16 vCPUs (AMD EPYC, Intel Xeon).", "r²SCAN response to a field in VASP, 4 runs (98 to 100 atoms): 2,061 to 2,337 s each on 16 vCPUs (AMD EPYC).", "r²SCAN+rVV10 force constants in VASP, 4 runs (98 to 100 atoms): 580 to 1,168 s each on 16 vCPUs (AMD EPYC, Intel Xeon).", "r²SCAN+rVV10 elastic constants in VASP, 6 runs (98 to 100 atoms): 1,089 to 1,290 s each on 16 vCPUs (AMD EPYC, Intel Xeon).", "HSE06 levels in VASP, 4 runs (98 to 100 atoms): 182 to 310 s each on 16 vCPUs (AMD EPYC, Intel Xeon).", "r²SCAN optical spectrum in VASP, 4 runs (98 to 100 atoms): 737 to 1,027 s each on 16 vCPUs (AMD EPYC, Intel Xeon)."]}